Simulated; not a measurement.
{"film": "amorphous InGaZnO₄ of low density (4.75 g/cm³)", "defect": "an oxygen vacancy", "series": "Oxygen vacancies in amorphous InGaZnO₄ of low density (4.75 g/cm³), from site to site", "method": "Plane-wave PAW DFT in our DFT code, at the one k-point (¼, ¼, ¼) and at the film's own fixed lattice. r²SCAN found the structures, with the middle of a smooth cutoff at 330 eV in the searches and then at 540 eV. HSE06, DD-PBE0 and HISS are single points at those structures, at 510 eV. DD-PBE0 has 1/ε∞ = 0.337 of exact exchange, by the film's calculated ε∞, and HISS is a double range-separated hybrid. An even number of electrons was relaxed without spin, and then tested for a lower magnetic state in r²SCAN, but in the hybrids only at saddles with a narrow gap. \"HSE06, relaxed\" is no single point, but has each structure converged again in HSE06. At each charge DFT relaxed starting structures about the site, and for a full shell that stayed there a learned potential proposed more. The lowest form at the site was taken, which needn't be the lowest in the cell. Where hops were searched, it then settled, step by step, into any lower minimum that it reaches with its electrons kept, either over less than 0.2 eV or, if that minimum is no hop away, by a way no higher than its lowest hop. Values are for the settled form unless they say otherwise. A vacancy lies at that O site of the perfect film which is left over when all O are matched to those by the least movement, so it can move while trapped electrons stay on some of the same metals. An ionised one often settles at another site, and its main level then includes that move. Annealing, which wasn't done, would let an ionised one find lower sites and the glass close up further about it, and so raise its levels. A formation energy has the Fermi level at the conduction edge, counts O from ½O₂ and H from ½H₂ at rest, and has Kumagai and Oba's correction for a charge's images. A level (q/q′) is the Fermi level at which those charges tie. Levels are counted from the same method's conduction edge in the perfect cell, with its atoms at rest, so a negative one is in the gap and a positive one in the band. That edge is at Γ, from a 2×2×2 mesh. Electrons that spread over more than a quarter of the atoms are the band's, and give no value. Atoms' shares and charges, lengths and harmonic wavenumbers are r²SCAN's. A free energy adds the ideal gas and three modes for each atom that comes or goes, and no other change in the film's vibrations or edges. To see whether the glass itself had relaxed, each full shell's form was undone, with any missing O put back in the best of up to 25 holes. A form one hop away wasn't, and may include such a gain. It's the end of one of the lowest few hops, and others may end lower. In, Ga and Zn count as bonded to O within 2.65, 2.35 and 2.5 Å, and to H within 2.45, 2.2 and 2.25. A bond to O is broken or made if it passes that by 0.15 Å on both sides. Coordinates are in Å from the O, the vacant site, the H or the middle of two H.", "film's_making": "The film is modelled by 8 cubic, periodic and stoichiometric cells of 168 atoms, with no surface and no hydrogen of their own. A learned potential cooled each from a melt, at 10 K/ps from 1,900 to 700 K, in a swollen box that it then released, which left it less dense, with wider voids. r²SCAN relaxed the cells to zero pressure, though a cube keeps a shear stress of about 1 GPa, and aged them: it put a vacancy (neutral, and +2) or a proton at each O, or a hydride beside each metal atom, relaxed, undid that and relaxed again, and kept any form that was over 0.04 eV lower with no O–O or metal–metal bond. A wider search can still find lower ones. A sputtered or ALD film isn't made so, and its structure may differ.", "known_errors": "At 34 sites r²SCAN's search was repeated with twice the effort and another seed. Of their 60 forms, 49 kept their energy within 0.05 eV. Seven came out lower, by up to 0.4 eV (about 30% of r²SCAN's gap), and four higher, by up to 0.75. Forms in five compositions were relaxed again in cells eight times as large, in r²SCAN at the lower cutoff and with no new search. Some bare vacancies then gave their electrons to the band, and fell by 0.4 to 1.5 eV (30% of r²SCAN's gap or more), so the small cell can hold forms that a film wouldn't. They were all three neutral ones whose filled level lay within 0.3 eV of the conduction edge, three of 13 from there to 0.7, and seven of nine at +1 within 0.6, but none of 13 deeper forms. With electrons kept at the defect, 39 levels moved by 0.05 eV (root mean square; 4% of that gap), and 81 formation energies by 0.06, but 20 others, in which more than five atoms move over 0.5 Å, by 0.18 (15%). At the same structures, 16 r²SCAN levels differed in VASP by 0.04 eV, and 40 formation energies by 0.07 (root mean squares; 3 and 5% of the gap). From each method's conduction edge, 29 levels lay on average 0.57 eV higher in r²SCAN than in the RPA with G₀W₀'s edge, and 0.40 higher in HSE06 (19 and 14% of G₀W₀'s gap). DD-PBE0's and HISS's differed from the RPA's by 2 and 5% of it (root mean squares), though their gaps are 17% wider. Where the ionised vacancy barely stays at its site, how far it settles depends on the search. ", "lab_check": "We found no measured thermodynamic level or formation energy of this defect in an amorphous film, so those and their trends with composition are unchecked. In crystalline ZnO, each method makes the vacancy deep, with no stable +1 charge, as is observed. Its filled level's depth there was 32% (1.0 eV) less than its absorption peak's energy in HSE06, which misses our bar of 0.8 eV, and 9 to 11% less in DD-PBE0 and HISS. With no bar set, 53 neutral vacancies' filled levels in amorphous InGaZnO₄ were compared with the mean optical depths of states in two sorts of transistor, which were put down to vacancies only by comparison with DFT. On average HSE06's were 17 and 31% too shallow, DD-PBE0's 36 and 13% too deep, and HISS's within 15%. HSE06's gap of amorphous InGaZnO₄ is 21% under measured ones, and DD-PBE0's and HISS's are 8 to 9% over.", "cell": {"atoms": "In24 Ga24 Zn24 O96", "side_Å": 13.77, "film's_density_g/cm³": 4.75}, "site": "cell 5, site 103 (In3Ga), an O that was chosen at random, apart from its cell's others", "that_O_in_the_perfect_film": {"its_metals_(and_how_many_O_each_has)": "Ga at 1.92 Å (5 O), In at 2.09 Å (6 O), In at 2.22 Å (5 O), In at 2.41 Å (6 O)", "Bader_charge_e": -1.3, "electron's_potential_energy_over_the_mean_at_O_eV": -0.32, "atoms_within_3.5_Å_xyz": "O 0.00 0.00 0.00; Ga 1.78 -0.60 0.42; In -1.68 -0.02 1.24; In -0.12 2.10 -0.72; In -0.09 -1.14 -2.12; O 0.60 0.88 -2.40; O 1.85 -1.69 -1.46; O 1.97 0.25 2.19; O 2.92 0.69 -0.39; O -2.24 2.03 -0.30; O 1.54 -2.39 1.09; O -0.85 1.72 2.42; O -3.16 -0.71 -0.06; O -1.65 -2.39 1.50; O -1.34 -2.73 -1.40; O 1.08 3.12 0.58"}, "cell's_gap_eV": {"r²SCAN": 1.6, "HSE06": 2.72, "DD-PBE0": 4.27, "HISS": 3.61, "HSE06, relaxed": 2.77}, "calculated_static_permittivity_in_the_correction": 8.0, "charges": [{"charge": "+2", "starting_structures": "30, of which 6 went to another place or bonding", "film's_change": {"furthest_move": "In by 1.15 Å", "move_over_0.5_Å": "3 In, 4 O, 1 Ga and 1 Zn", "bonds_broken": "3 In–O and 2 Zn–O", "bonds_made": "4 In–O and 1 Ga–O"}, "atoms_within_3.5_Å_xyz": "O 0.54 0.87 -2.04; In -0.13 2.31 -0.62; In -0.03 -1.17 -2.27; Ga 2.53 -0.97 0.36; O 1.87 -1.69 -1.45; O 2.16 0.07 2.07; In -2.59 0.65 1.42; O -2.19 2.06 -0.38; O -0.94 1.74 2.35; O 1.64 -2.56 1.01; O 3.12 0.68 -0.37; O -3.21 -0.59 -0.10; O -1.23 -2.70 -1.49; O 1.21 3.08 0.64; O -1.73 -2.57 1.52", "formation_energy_eV": {"r²SCAN": 4.4, "HSE06": 4.53, "DD-PBE0": 5.9, "HISS": 5.53}, "of_which_the_images'_correction_in_r²SCAN_eV": 0.57, "a_lower_form_one_hop_away": {"hop": "the vacancy moves", "barrier_in_r²SCAN_eV": 1.0, "formation_energy_eV": {"r²SCAN": 3.57, "HSE06": 3.83, "DD-PBE0": 5.18, "HISS": 4.78, "HSE06, relaxed": 3.9}}}, {"charge": "+1", "starting_structures": "3, of which 1 gave electrons to the conduction band", "trapped_electrons": {"of_the_highest_filled_level": "In with 4 O has 29% (and gains 0.47 e), In with 4 O has 8% (and gains 0.15 e)", "closest_of_those_metals": "In–In at 3.23 Å, against 3.28 in the perfect film"}, "film's_change": {"furthest_move": "Ga by 0.78 Å", "move_over_0.5_Å": "1 Ga and 1 In", "bonds_broken": "1 In–O", "bonds_made": "1 In–O and 1 Ga–O"}, "trapped_electrons'_Kohn–Sham_level_eV": {"r²SCAN": -1.01, "HSE06": -1.55, "DD-PBE0": -2.84, "HISS": -2.04, "HSE06, relaxed": -1.54}, "formation_energy_eV": {"r²SCAN": 4.26, "HSE06": 4.29, "DD-PBE0": 5.08, "HISS": 5.06, "HSE06, relaxed": 4.33}, "of_which_the_images'_correction_in_r²SCAN_eV": 0.15}, {"charge": "0", "starting_structures": "35", "trapped_electrons": {"of_the_highest_filled_level": "In with 3 O has 30% (and gains 0.89 e), In with 4 O has 8% (and gains 0.23 e)", "closest_of_those_metals": "In–In at 3.05 Å, against 3.28 in the perfect film"}, "film's_change": {"furthest_move": "Ga by 0.73 Å", "move_over_0.5_Å": "1 Ga, 1 In and 1 O", "bonds_broken": "1 In–O and 1 Zn–O", "bonds_made": "1 In–O, 1 Ga–O and 1 Zn–O"}, "atoms_within_3.5_Å_xyz": "In -1.25 -0.34 0.97; In -0.23 2.07 -0.59; O 0.58 0.84 -2.22; In -0.07 -1.17 -2.24; Ga 2.43 -0.93 0.38; O 1.85 -1.71 -1.46; O 2.09 0.13 2.14; O 1.49 -2.54 1.01; O 3.08 0.64 -0.41; O -3.11 -0.72 -0.10; O -2.32 2.27 -0.48; O 1.18 3.04 0.52; O -0.48 2.03 2.61; O -1.27 -2.74 -1.49; O -1.71 -2.56 1.41; Zn 1.58 2.13 2.16", "trapped_electrons'_Kohn–Sham_level_eV": {"r²SCAN": -0.96, "HSE06": -1.55, "DD-PBE0": -2.82, "HISS": -2.02, "HSE06, relaxed": -1.59}, "formation_energy_eV": {"r²SCAN": 3.68, "HSE06": 3.45, "DD-PBE0": 3.62, "HISS": 3.88, "HSE06, relaxed": 3.45}}], "level_(+2/0)_from_the_conduction_edge_eV": {"r²SCAN": -0.36, "HSE06": -0.54, "DD-PBE0": -1.14, "HISS": -0.83}, "that_level_with_the_lower_forms_one_hop_away_eV": {"r²SCAN": 0.05, "HSE06": -0.19, "DD-PBE0": -0.78, "HISS": -0.45, "HSE06, relaxed": -0.22}, "stable_charge_at_the_conduction_edge,_before_any_hop": {"r²SCAN": "0", "HSE06": "0", "DD-PBE0": "0", "HISS": "0"}, "those_methods_agree_on_it": true, "levels_with_every_charge_at_the_chosen_site_eV": {"(+2/+1)": {"r²SCAN": -0.15, "HSE06": -0.24, "DD-PBE0": -0.82, "HISS": -0.47}, "(+1/0)": {"r²SCAN": -0.58, "HSE06": -0.84, "DD-PBE0": -1.47, "HISS": -1.18, "HSE06, relaxed": -0.88}}, "correlation_energy_U_there,_the_second_electron's_level_less_the_first's_eV": {"r²SCAN": -0.43, "HSE06": -0.6, "DD-PBE0": -0.65, "HISS": -0.71}, "notes": ["At charge +2, relaxing in HSE06 led to another structure, with a move of 1.0 Å, so that has no value.", "At charge +2, the film doesn't go back once the defect is undone, but in r²SCAN stays 0.42 eV over where it began.", "In r²SCAN, the other charge is the stable one after that hop."], "note_on_the_runs": "A run of rough relaxations has up to four, with the time of all and the steps of the longest.", "run_times": ["rough r²SCAN relaxations of a search, in our DFT code, 29 runs (167 to 168 atoms): 52 to 962 s each on 8 vCPUs (AMD EPYC).", "relaxations with a learned potential, and not DFT, 2 runs (167 atoms): 6 to 7 s each on one shared H100.", "r²SCAN relaxation and single point, in our DFT code, 5 runs (167 to 168 atoms): 236 to 673 s each on 8 vCPUs (AMD EPYC).", "single points in HSE06, DD-PBE0, HISS, with the search for lower states, in our DFT code, 4 runs (167 to 168 atoms): 48 to 149 s each on one H200.", "HSE06 relaxation and single point, in our DFT code, 4 runs (167 to 168 atoms): 24 to 59 s each on one H200.", "rough r²SCAN relaxations of a search, in our DFT code (167 atoms): 379 s on 4 vCPUs (AMD EPYC).", "the molecule O₂ in each method, in our DFT code (2 atoms): 75 s on one H200.", "r²SCAN force constants by finite differences, in our DFT code (168 atoms): 350 s on 8 vCPUs (AMD EPYC).", "single points in r²SCAN, HSE06, DD-PBE0, HISS, with the search for lower states, in our DFT code (168 atoms): 198 s on one H200.", "single points in HSE06, with the search for lower states, in our DFT code (168 atoms): 40 s on one H200."]}